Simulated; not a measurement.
{"material": "amorphous SiO₂/largely crystalline HfO₂ with an oxide layer of Ta", "family": "dipole layers between amorphous silica and largely crystalline hafnia", "design": {"dopant": "Ta", "codopant": null, "share": 50}, "added_cations_1e14_per_cm2": {"Ta": 7.26}, "method": "Learned potentials made this structure. NEP89 quenched the two films, and PET-MAD relaxed them, and then, with every mass set to 25 u, melted the middle of the stack at 5000 K, held it at 3200 K for 4.5 ps, cooled it to 1400 K in 9 ps and then to 100 K, and relaxed it. r²SCAN at 500 eV (PAW, Γ point, dipole correction) then relaxed it for up to 12 steps, towards 0.12 eV/Å. Atoms tagged 0 stayed where the potentials put them, and those tagged 2 moved as one body. The undoped stacks' and crystalline oxides' values were calculated beforehand in the DFT code, with the same PAW files. A threshold shift is the vacuum step of a blank, which is the same stack with a layer of HfO₂, less this stack's.", "check_against_measurements": "This method missed its check: for six elements, differences between mean shifts were 0.32 V off, where 0.25 was allowed and predicting no change gives 0.44. That supports a large change's direction, and not its size. The other quantities are unchecked.", "limits": "There is no silicon channel, gate metal or fixed charge, and the layer was put at the interface by hand. The potentials have no explicit long-range electrostatics. PET-MAD's energies favour large dipoles more than r²SCAN's do, so it probably exaggerates differences between layers. The slab's free faces can set its gap. The melt's height is fixed by an assumed volume for each oxide, which the added thickness mostly repeats.", "note": "This is one small glass. Its step scatters from glass to glass by 0.6 to 1.2 V, depending on the layer, so only the mean of many is a prediction. A state's shares are as the DFT code divides it among the atoms, and another division would give other shares.", "zero_of_the_shifts": "The blank only adds HfO₂ to HfO₂, which should shift nothing, yet its vacuum step lies 0.26 ± 0.05 V from that of the stack with no layer, for an unknown cause. So the zero of these shifts is unsure by about that much, and those from the blank were mostly more negative than the measured ones. This layer's mean shift is negative from the blank and positive from the stack with no layer, so the calculation doesn't show which way it moves a threshold.", "threshold_shift_of_all_cells_V": {"mean": -0.119, "standard_error": 0.067, "cells": 127, "mean_from_the_stack_with_no_layer": 0.142}, "r2SCAN": {"vacuum_step_hafnia_less_silica_eV": -1.47, "slab_gap_eV": 3.583, "highest_filled_state_shares": {"Si": 0.0, "O": 0.96, "Hf": 0.03, "Ta": 0.0}, "lowest_empty_state_shares": {"Si": 0.01, "O": 0.35, "Hf": 0.06, "Ta": 0.58}, "threshold_shift_V": -0.01, "largest_force_left_eV_per_angstrom": 0.297, "dopants": {"Ta": {"effective_coordination_number": 5.32, "oxygen_bond_angstrom": 1.971, "share_of_its_oxygens_on_Si": 0.21, "share_of_its_oxygens_on_Hf": 0.62}}, "Si_O_Si_bridges": 40, "oxygens_on_one_Si": 15, "O_O_bonds": 0}, "structure_from_the_learned_potentials": {"cell_angstrom": [10.5, 10.5, 30.0], "elements": "Si O Si O O O O O O Si O O Si O O O Si O O O Si O O O Si O O O O O Si O Si Si Si Si Si Si O O O O O Si Si O O O Si O O Si O Si Si O O Si O Si O O O O Si O O O O O Si O O Hf O O O O O O O O Hf Hf O Hf O O Hf O O O O O O O O O Hf Hf Hf Hf Hf Hf Hf O Hf O O O O O Hf Hf Hf Hf O O O Hf O O O Hf O O O Hf O O O O O Hf Hf O O O O Hf O Hf O O O Ta Ta O O O O O O O Ta Ta Ta Ta O Ta O O O Ta O O O O O O O O", "tags": "0010100110000100011111110000010100001110001101101101011001100100011011102112212211121121212121122212121112211112112122112222112222121221121212211111111111111111111111111111", "positions_angstrom": [[4.132, 8.754, 6.07], [2.688, 8.373, 5.368], [7.63, 10.208, 16.221], [7.721, 10.191, 6.431], [10.057, 6.91, 11.788], [3.812, 10.216, 6.678], [1.936, 1.716, 6.188], [3.722, 2.95, 10.275], [5.699, 9.222, 10.351], [5.612, 3.394, 6.782], [0.353, 2.418, 8.278], [10.269, 0.332, 6.784], [8.254, 7.881, 8.606], [9.554, 2.843, 10.442], [8.756, 3.938, 8.04], [3.432, 5.638, 8.488], [9.342, 2.672, 8.872], [1.36, 1.475, 10.617], [1.464, 5.935, 13.302], [5.783, 1.356, 9.787], [4.714, 8.105, 11.014], [6.056, 3.754, 10.995], [7.72, 2.906, 12.934], [1.638, 6.382, 10.407], [0.407, 1.832, 6.74], [3.043, 1.366, 8.458], [9.001, 9.326, 8.588], [4.945, 4.82, 6.359], [0.233, 7.231, 5.69], [1.65, 8.353, 12.252], [9.237, 6.753, 6.128], [3.626, 7.82, 9.873], [8.638, 3.799, 6.414], [2.546, 6.866, 9.113], [3.883, 5.871, 6.933], [1.753, 7.31, 6.216], [1.149, 6.857, 11.925], [6.189, 4.158, 14.953], [3.696, 0.426, 10.949], [9.83, 2.774, 5.913], [2.514, 5.866, 6.038], [5.71, 3.415, 8.386], [0.445, 2.733, 12.72], [10.478, 1.878, 11.424], [7.04, 8.724, 6.212], [6.431, 5.055, 13.417], [9.453, 0.692, 11.841], [8.46, 1.379, 8.394], [5.303, 2.907, 9.85], [6.259, 0.528, 12.175], [4.424, 7.41, 6.958], [8.526, 6.701, 11.483], [5.634, 8.903, 5.408], [6.224, 6.787, 13.121], [7.143, 4.105, 12.105], [9.16, 6.843, 7.751], [8.917, 5.226, 5.7], [2.871, 1.564, 10.062], [8.048, 7.349, 10.091], [3.354, 1.25, 6.889], [6.888, 8.104, 7.734], [8.193, 5.123, 11.466], [7.098, 3.296, 6.117], [4.581, 2.198, 6.378], [8.854, 0.055, 7.544], [1.217, 0.384, 13.417], [3.834, 0.686, 13.818], [1.863, 7.658, 7.835], [7.691, 7.335, 12.723], [5.391, 6.774, 11.71], [5.384, 0.233, 10.886], [8.114, 7.74, 5.465], [9.081, 1.568, 24.578], [6.67, 6.611, 19.906], [4.434, 2.893, 16.838], [6.272, 1.565, 24.628], [9.082, 5.07, 24.575], [10.232, 1.843, 16.98], [1.342, 3.316, 22.816], [3.838, 8.566, 24.579], [2.981, 1.655, 20.93], [7.904, 5.357, 20.929], [6.045, 7.377, 16.443], [10.376, 10.314, 24.204], [8.418, 7.098, 18.862], [3.898, 3.509, 20.48], [3.832, 1.572, 24.574], [5.192, 0.288, 19.424], [7.71, 1.567, 23.105], [2.368, 3.119, 14.649], [3.873, 6.816, 22.619], [4.1, 8.145, 17.002], [9.088, 8.568, 24.578], [3.09, 6.338, 18.789], [7.573, 3.845, 15.747], [3.829, 5.07, 24.579], [6.271, 5.066, 24.629], [3.867, 3.323, 22.619], [4.219, 4.795, 17.562], [5.126, 6.817, 24.204], [9.109, 10.029, 20.555], [2.461, 5.068, 23.103], [9.252, 2.964, 20.375], [0.492, 0.313, 18.004], [1.258, 5.187, 18.839], [6.592, 3.317, 22.815], [10.379, 6.817, 24.2], [8.089, 7.036, 16.407], [10.398, 4.561, 17.507], [8.041, 1.482, 20.988], [1.09, 9.046, 17.051], [9.118, 3.316, 22.621], [7.941, 0.945, 13.143], [3.561, 10.337, 20.342], [7.709, 5.067, 23.104], [5.586, 1.482, 17.924], [9.121, 10.315, 22.62], [1.023, 5.067, 24.626], [8.418, 3.278, 18.586], [9.626, 6.862, 20.516], [1.022, 1.566, 24.632], [6.278, 8.568, 24.63], [6.596, 10.316, 22.812], [5.122, 3.317, 24.202], [2.46, 10.45, 18.623], [5.317, 3.121, 19.141], [6.597, 6.818, 22.818], [5.129, 10.315, 24.203], [1.346, 10.317, 22.816], [3.872, 10.314, 22.621], [2.73, 8.503, 20.953], [9.122, 6.818, 22.618], [0.35, 6.988, 18.742], [2.465, 8.568, 23.104], [2.458, 1.567, 23.105], [9.119, 9.492, 16.3], [2.564, 5.142, 21.001], [1.348, 6.819, 22.81], [10.368, 1.331, 19.804], [10.372, 3.316, 24.205], [10.421, 8.632, 20.977], [7.714, 8.567, 23.106], [1.029, 8.565, 24.627], [7.83, 8.419, 20.938], [5.707, 7.433, 14.456], [0.657, 1.889, 14.453], [3.681, 6.839, 20.519], [10.421, 3.893, 15.119], [1.961, 0.941, 15.921], [0.162, 6.741, 15.87], [5.814, 6.103, 18.104], [5.327, 5.22, 15.816], [9.557, 9.562, 18.645], [4.356, 0.436, 16.565], [9.136, 3.342, 16.844], [2.929, 9.506, 16.666], [9.565, 7.817, 17.252], [3.735, 1.934, 15.203], [6.597, 9.193, 16.964], [1.126, 5.356, 15.132], [5.327, 2.89, 14.468], [5.059, 5.367, 20.575], [2.733, 8.903, 14.844], [2.706, 9.69, 13.178], [2.778, 3.776, 18.804], [4.202, 8.842, 12.354], [10.444, 4.793, 20.311], [7.386, 1.132, 17.067], [7.254, 10.393, 14.679], [5.164, 7.942, 20.193], [9.378, 1.479, 14.62], [2.493, 5.237, 16.438]]}, "structure_after_r2SCAN": {"cell_angstrom": [10.5, 10.5, 30.0], "elements": "Si O Si O O O O O O Si O O Si O O O Si O O O Si O O O Si O O O O O Si O Si Si Si Si Si Si O O O O O Si Si O O O Si O O Si O Si Si O O Si O Si O O O O Si O O O O O Si O O Hf O O O O O O O O Hf Hf O Hf O O Hf O O O O O O O O O Hf Hf Hf Hf Hf Hf Hf O Hf O O O O O Hf Hf Hf Hf O O O Hf O O O Hf O O O Hf O O O O O Hf Hf O O O O Hf O Hf O O O Ta Ta O O O O O O O Ta Ta Ta Ta O Ta O O O Ta O O O O O O O O", "tags": "0010100110000100011111110000010100001110001101101101011001100100011011102112212211121121212121122212121112211112112122112222112222121221121212211111111111111111111111111111", "positions_angstrom": [[4.132, 8.754, 6.07], [2.688, 8.373, 5.368], [7.808, 10.314, 16.059], [7.721, 10.191, 6.431], [10.086, 6.928, 11.722], [3.812, 10.216, 6.678], [1.936, 1.716, 6.188], [3.661, 2.987, 10.262], [5.686, 9.299, 10.26], [5.612, 3.394, 6.782], [0.353, 2.418, 8.278], [10.269, 0.332, 6.784], [8.254, 7.881, 8.606], [9.56, 2.852, 10.441], [8.756, 3.938, 8.04], [3.432, 5.638, 8.488], [9.342, 2.672, 8.872], [1.336, 1.431, 10.583], [1.459, 5.895, 13.263], [5.77, 1.446, 9.843], [4.72, 8.174, 10.928], [5.964, 3.931, 10.927], [7.598, 2.926, 12.781], [1.681, 6.36, 10.415], [0.407, 1.832, 6.74], [3.043, 1.366, 8.458], [9.001, 9.326, 8.588], [4.945, 4.82, 6.359], [0.233, 7.231, 5.69], [1.653, 8.348, 12.231], [9.237, 6.753, 6.128], [3.618, 7.864, 9.818], [8.638, 3.799, 6.414], [2.546, 6.866, 9.113], [3.883, 5.871, 6.933], [1.753, 7.31, 6.216], [1.169, 6.84, 11.919], [6.035, 4.281, 14.761], [3.666, 0.451, 10.918], [9.83, 2.774, 5.913], [2.514, 5.866, 6.038], [5.71, 3.415, 8.386], [0.478, 2.65, 12.696], [10.472, 1.854, 11.39], [7.04, 8.724, 6.212], [6.414, 5.168, 13.304], [9.441, 0.673, 11.794], [8.46, 1.379, 8.394], [5.246, 2.976, 9.85], [6.198, 0.508, 12.186], [4.424, 7.41, 6.958], [8.559, 6.719, 11.45], [5.634, 8.903, 5.408], [6.249, 6.899, 13.022], [7.094, 4.191, 12.014], [9.16, 6.843, 7.751], [8.917, 5.226, 5.7], [2.844, 1.587, 10.042], [8.03, 7.368, 10.084], [3.354, 1.25, 6.889], [6.888, 8.104, 7.734], [8.22, 5.144, 11.411], [7.098, 3.296, 6.117], [4.581, 2.198, 6.378], [8.854, 0.055, 7.544], [1.052, 0.274, 13.527], [3.682, 0.864, 13.635], [1.863, 7.658, 7.835], [7.746, 7.378, 12.685], [5.442, 6.87, 11.606], [5.353, 0.274, 10.87], [8.114, 7.74, 5.465], [9.127, 1.622, 24.289], [6.739, 6.795, 19.715], [4.563, 3.019, 16.604], [6.318, 1.619, 24.339], [9.128, 5.124, 24.287], [10.458, 1.926, 16.629], [1.388, 3.371, 22.528], [3.883, 8.62, 24.29], [3.097, 1.684, 20.653], [7.982, 5.446, 20.638], [6.179, 7.579, 16.284], [10.422, 10.369, 23.916], [8.522, 7.196, 18.645], [3.966, 3.555, 20.219], [3.878, 1.627, 24.285], [5.323, 0.465, 19.172], [7.755, 1.621, 22.816], [2.15, 3.151, 14.736], [3.919, 6.87, 22.33], [4.282, 8.3, 16.906], [9.134, 8.622, 24.29], [3.175, 6.398, 18.501], [7.398, 3.878, 15.547], [3.875, 5.124, 24.291], [6.317, 5.12, 24.34], [3.913, 3.378, 22.33], [4.361, 4.932, 17.432], [5.172, 6.871, 23.916], [9.133, 10.04, 20.274], [2.507, 5.122, 22.814], [9.308, 3.002, 20.011], [0.616, 0.393, 17.757], [1.322, 5.187, 18.385], [6.638, 3.371, 22.527], [10.425, 6.871, 23.912], [8.188, 7.241, 16.164], [10.494, 4.57, 17.016], [8.105, 1.528, 20.685], [1.229, 9.054, 16.896], [9.164, 3.37, 22.333], [7.907, 0.984, 13.038], [3.735, 10.361, 20.102], [7.755, 5.121, 22.816], [5.735, 1.628, 17.673], [9.167, 10.369, 22.332], [1.068, 5.122, 24.337], [8.559, 3.321, 18.205], [9.738, 6.794, 20.231], [1.068, 1.62, 24.343], [6.324, 8.622, 24.342], [6.641, 10.37, 22.524], [5.168, 3.371, 23.914], [2.596, 10.51, 18.414], [5.419, 3.29, 18.863], [6.643, 6.872, 22.529], [5.175, 10.369, 23.914], [1.391, 10.371, 22.528], [3.918, 10.368, 22.333], [2.741, 8.567, 20.678], [9.168, 6.872, 22.33], [0.449, 6.992, 18.49], [2.51, 8.622, 22.816], [2.504, 1.622, 22.817], [9.321, 9.666, 16.091], [2.652, 5.196, 20.737], [1.394, 6.873, 22.522], [10.453, 1.405, 19.477], [10.418, 3.37, 23.916], [10.402, 8.613, 20.719], [7.76, 8.621, 22.817], [1.075, 8.62, 24.339], [7.774, 8.541, 20.669], [5.73, 7.587, 14.329], [0.595, 1.847, 14.454], [3.7, 6.908, 20.246], [10.168, 3.992, 14.773], [2.043, 0.926, 15.873], [0.231, 6.846, 15.692], [5.968, 6.278, 17.885], [5.266, 5.393, 15.641], [9.691, 9.598, 18.406], [4.469, 0.582, 16.332], [9.066, 3.246, 16.362], [3.044, 9.584, 16.543], [9.697, 7.929, 17.052], [3.7, 2.036, 15.091], [6.786, 9.384, 16.92], [1.044, 5.3, 15.087], [5.112, 3.096, 14.18], [5.126, 5.489, 20.277], [2.896, 8.988, 14.714], [2.683, 9.748, 13.07], [2.863, 3.81, 18.566], [4.193, 8.906, 12.266], [10.529, 4.752, 19.918], [7.599, 1.318, 16.803], [7.316, 10.357, 14.543], [5.156, 8.091, 19.95], [9.187, 1.715, 14.598], [2.489, 5.268, 16.345]]}, "run_times": ["melt and quench of 2 cells with the learned potential PET-MAD, 64 runs (172 atoms): 2,169 to 5,211 s each on 4 vCPUs (AMD EPYC, Intel Xeon).", "r²SCAN relaxation, 128 runs (172 atoms): 123 to 933 s each on 16 vCPUs (AMD EPYC, Intel Xeon).", "HSE06 single point, 4 runs (172 atoms): 501 to 856 s each on 16 vCPUs (AMD EPYC, Intel Xeon)."]}